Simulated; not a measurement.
{"formula": "ScZrRuRh", "space_group": "P4mm", "property": "Mössbauer parameters", "of": {"nucleus": "99Ru"}, "method": {"name": "r²SCAN", "program": "dft", "known_error": "In our tests its isomer shifts missed 11 measured ones by 0.06 mm/s on average, of a range of 1.9."}, "notes": ["The parameters are for atoms at rest. Velocities are for the γ ray of 89.4 keV. The coupling is eQVzz, for the excited level's tabulated quadrupole moment Q of +231 mb (Stone, IAEA, INDC(NDS)-0833, 2021).", "The isomer shift is against Ru metal, from the density at the nucleus by a straight line that is fitted to the measured shifts of 11 sites. Four of those are complex ions, which we calculated in salts of our own choice. We haven't compared this nucleus's calculated couplings with measured ones."], "structure": {"cell": {"a": 3.249, "c": 6.443}, "sites": [["Sc", "1a", 0, 0, 0], ["Zr", "1a", 0, 0, 0.4931], ["Ru", "1b", 0.5, 0.5, 0.2512], ["Rh", "1b", 0.5, 0.5, 0.7463]], "relaxed_in": "r²SCAN", "starting_structure": "a calculated one from the Alexandria database"}, "values": {"sites": {"Ru": {"isomer_shift_mm_per_s": -0.06, "quadrupole_coupling_mm_per_s": 0.11, "Vzz_1e21_V_per_m2": 1.43, "asymmetry": 0, "Vzz_axis": "along c"}}}, "ground_state": {"method": "r²SCAN", "program": "dft", "energy_above_hull_meV_per_atom": 29, "magnetic_order": "none"}, "notes_on_the_results": {"notes": ["By Löwdin's projections, Ru's d orbitals hold 7.48 electrons, and dxy + dx²−y² − (dxz + dyz)/2 − dz² is −0.03, with z along the axis of Vzz. These counts move charge from anions to cations, so they compare only between sites with like neighbours, and to about 0.03 electron. A positive imbalance makes Vzz more positive, but uneven p orbitals, which aren't counted, often outweigh it."]}, "run_times": {"this_property": ["r²SCAN single point with electric field gradients (4 atoms, 14,872 k-points): 24 s on 16 vCPUs (AMD EPYC).", "r²SCAN single point with electric field gradients (4 atoms, 5,776 k-points): 38 s on 4 vCPUs (AMD EPYC).", "r²SCAN single point (4 atoms, 3,150 k-points): 29 s on 4 vCPUs (AMD EPYC).", "Together these used 11 vCPU-minutes."]}}